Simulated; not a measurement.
{"formula": "Ba2AgAl", "space_group": "P2_1/m", "property": "electric field gradients and quadrupole couplings", "method": {"name": "r²SCAN", "program": "dft", "known_error": "In our tests on 74 crystals, 83 quadrupole couplings of various elements lay typically 10% from the measured ones, and within 25% four times in five, though small ones can be far off."}, "notes": ["The gradients are for atoms at rest. Vzz is the tensor's principal value of largest size. A coupling is the size of eQVzz/h, for the isotope's tabulated quadrupole moment Q (Stone, IAEA, INDC(NDS)-0833, 2021). A site's number counts its element's sites in the structure's order."], "caution": "Some of these results are doubtful; see the notes after them.", "values": {"sites": {"Ba1": {"Vzz_1e21_V_per_m2": -4.77, "asymmetry": 0.24, "isotope": "137Ba", "quadrupole_coupling_size_MHz": 27.2, "highest_NQR_line_MHz": 13.7}, "Ba2": {"Vzz_1e21_V_per_m2": -5.51, "asymmetry": 0.82, "isotope": "137Ba", "quadrupole_coupling_size_MHz": 31.4, "highest_NQR_line_MHz": 17.4}, "Ag": {"Vzz_1e21_V_per_m2": -16.2, "asymmetry": 0.1}, "Al": {"Vzz_1e21_V_per_m2": -1.1, "asymmetry": 1.0, "isotope": "27Al", "quadrupole_coupling_size_MHz": 3.89, "highest_NQR_line_MHz": 1.03}}}, "structure": {"cell": {"a": 6.303, "b": 4.897, "c": 9.761, "beta": 100.52}, "sites": [["Ba", "2e", 0.2175, 0.25, 0.4162], ["Ba", "2e", 0.7273, 0.25, 0.9373], ["Ag", "2e", 0.6785, 0.25, 0.2758], ["Al", "2e", 0.1923, 0.25, 0.7666]], "relaxed_in": "r²SCAN", "starting_structure": "a guess, made by putting other elements into a known structure and scaling its cell"}, "ground_state": {"method": "r²SCAN", "program": "dft", "energy_above_hull_meV_per_atom": 44, "magnetic_order": "none"}, "notes_on_the_results": {"notes": ["By Löwdin's projections, Al's p orbital along the axis of Vzz holds 0.88 electrons, and the two across it 0.85 each on average. These counts move charge from anions to cations, so they compare only between sites with like neighbours, and to about 0.03 electron. In our tests an imbalance of under 0.2 electron followed the gradient poorly.", "At Ba1, Ba2 and Ag, a coarser mesh of k-points may change the gradient by up to a quarter, or by 0.04 × 10²¹ V/m² where it is small.", "Where the asymmetry is near 1, Vzz's sign and axis say little."]}, "run_times": {"this_property": ["r²SCAN single point with electric field gradients, 2 runs (8 atoms): 25 s (630 k-points) and 34 s (1,386 k-points) on 16 vCPUs (Intel Xeon).", "r²SCAN single point (8 atoms, 280 k-points): 10 s on 16 vCPUs (Intel Xeon).", "Together these used 18 vCPU-minutes."]}}